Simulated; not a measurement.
{"formula": "PuAl3", "space_group": "P6_3/mmc", "property": "relaxed structure and formation energy", "method": {"name": "r²SCAN", "program": "dft", "known_error": "On compounds of Pa to Cm in our tests, with or without rVV10, it missed over 50 measured formation enthalpies by 0.07 to 0.08 eV per atom and 147 volumes by 2.2% on average."}, "notes": ["A learned potential took the relaxation's first steps, and DFT finished it. No distortion of lower symmetry was looked for, except any that an order of spins or orbitals brings, so the crystal may be unstable against one.", "The values with spin–orbit coupling rest on a further run, with no atom moved and the spins started along c. All the others leave it out. With Pa to Cm we haven't tested the coupling's effect on the formation energy against measurement, and it can differ much between functionals and between programs.", "The hull is built from a list of measured and predicted phases of these elements, in the same method. Most of those were relaxed by a learned potential and then loosely by DFT, which in a few left the potential's cell as it was.", "In our tests the cohesive energies of Th to Cm missed by up to 1 eV per atom.", "The density takes Pu's mass number as 244.", "The states at the Fermi level are averaged over about 0.1 eV.", "A label such as Pu1 counts that element's sites, in the structure's order.", "The formation energy is relative to distorted δ-Pu (not its usual form, antiferromagnetic in r²SCAN, unlike the real metal) and fcc Al.", "The relaxed crystal is itself among the listed phases, one from the Materials Project.", "A partly filled 5f shell has several states in r²SCAN, and a calculation can end in one that is up to 0.1 eV per atom above the lowest, with another gap and another ranking of the magnetic orders. In our tests, r²SCAN's volumes for metals with moments on plutonium ran from 6% too small to 10% too large.", "The moments on plutonium are the spins alone, without the orbital moment, which opposes the spin and is usually as large or larger. The real moments on plutonium, and their order, may be quite different, and in many such metals they vanish. With five 5f electrons plutonium's real moment is about 1 μB at most, and with six it is zero, so a larger spin here doesn't mean a larger real moment.", "Plutonium has no stable isotope, so this crystal is radioactive.", "DFT can miss strong correlation in the 5f bands of plutonium, so the real states at the Fermi level may be quite different.", "r²SCAN can give a metal moments that are too large, or that the real one lacks, and can choose the wrong order."], "caution": "Some of these results are doubtful; see the notes after them.", "structure": {"cell": {"a": 6.074, "c": 14.456}, "sites": [["Pu", "2b", 0, 0, 0.25], ["Pu", "4f", "1/3", "2/3", 0.0881], ["Al", "6h", 0.5137, 0.0274, 0.25], ["Al", "12k", 0.1685, 0.337, 0.5829]], "relaxed_in": "r²SCAN", "before_relaxation": {"source": "a calculated one from the Materials Project", "space_group": "P6_3/mmc", "cell": {"a": 5.989, "c": 14.441}, "sites": [["Pu", "2b", 0, 0, 0.25], ["Pu", "4f", "1/3", "2/3", 0.0853], ["Al", "6h", 0.5075, 0.015, 0.25], ["Al", "12k", 0.1686, 0.3372, 0.5826]]}}, "values": {"formation_energy_eV_per_atom": -0.375, "energy_above_hull_meV_per_atom": 7, "cohesive_energy_eV_per_atom": 3.88, "band_gap_eV": 0.0, "states_at_fermi_level_per_eV_per_atom": 0.8, "unenhanced_sommerfeld_coefficient_mJ_per_K2_per_mol_of_atoms": 1.87, "density_g_per_cm3": 7.01, "volume_Å3_per_atom": 19.24, "magnetic_order": "antiferromagnetic", "kind_of_order_is_decided_in_this_method": true, "net_moment_μB_per_formula_unit": 0.0, "formation_energy_with_spin_orbit_eV_per_atom": -0.39, "band_gap_with_spin_orbit_eV": 0.0, "states_at_fermi_level_with_spin_orbit_per_eV_per_atom": 0.78, "dimensions_of_bonding": 3, "is_polar": false, "nearest_neighbours_Å": {"Al–Al": 2.79, "Pu–Al": 3.0}, "neighbours": {"Pu1": "12 Al (6 at 3.00 and 6 at 3.04 Å) [anticuboctahedron]", "Pu2": "12 Al (3 at 3.01, 3 at 3.02 and 6 at 3.04 Å) [cuboctahedron]", "Al1": "8 Al (2 at 2.79, 4 at 2.94 and 2 at 3.29 Å) and 4 Pu (2 at 3.01 and 2 at 3.04 Å) [anticuboctahedron]", "Al2": "8 Al at 2.94 to 3.07 Å and 4 Pu (1 at 3.00, 1 at 3.02 and 2 at 3.04 Å) [cuboctahedron]"}, "lowest_mixture_of_other_formulas": [{"formula": "PuAl4", "space_group": "Imma", "share_of_atoms": 0.625, "formation_energy_eV_per_atom": -0.321, "structure_is_from": "the Materials Project"}, {"formula": "PuAl2", "space_group": "Fd-3m", "share_of_atoms": 0.375, "formation_energy_eV_per_atom": -0.478, "structure_is_from": "the Materials Project"}], "energy_above_that_mixture_meV_per_atom": 6}, "measured": ["Measured: density 6.894 g/cm³ (hexagonal, form stable below 1188 K, X-ray density).", "Measured: formation enthalpy -35.4 kcal/mol (298 K)."], "notes_on_the_results": {"notes": ["The crystal lies 7 meV per atom above another structure of this formula, one from the Materials Project in space group R-3m. That structure has a formation energy of −0.381 eV per atom and 19.3 Å³ per atom, and is listed with 12 atoms in its primitive cell. On its own mesh of k-points, that structure's gap is zero in r²SCAN. The Materials Project or the COD lists a sample in that space group.", "In its magnetic order, a distortion strains the crystal by up to 0.6% and shifts atoms by up to 0.07 Å, which is averaged out in the structure that is given."]}, "run_times": {"relaxation_and_ground_state": ["r²SCAN single point (24 atoms, 32 k-points, spin-polarised): 79 s on 4 vCPUs (AMD EPYC).", "r²SCAN single point, 21 runs (spin-polarised): from 21 s (24 atoms, 147 k-points, light settings) to 6.0 min (48 atoms, 72 k-points, light settings) on 16 vCPUs (AMD EPYC), summing to 37 min.", "r²SCAN single point (48 atoms, 96 k-points, spin-polarised): 14 min on 32 vCPUs (AMD EPYC).", "r²SCAN relaxation, 2 runs (spin-polarised, 6 steps): 2.3 min (24 atoms, 108 k-points) and 15 min (48 atoms, 54 k-points) on 16 vCPUs (AMD EPYC).", "r²SCAN single point with band energies (48 atoms, 96 k-points, bands at 84 k-points, spin-polarised): 8.4 min on 16 vCPUs (AMD EPYC).", "r²SCAN single point with density of states (48 atoms, 30 k-points, 240-point k-mesh for the density of states, spin-polarised): 6.4 min on 16 vCPUs (AMD EPYC).", "r²SCAN+SOC single point with density of states (48 atoms, 30 k-points, 240-point k-mesh for the density of states): 70 min on 16 vCPUs (AMD EPYC).", "Together these used 45 vCPU-hours."]}}